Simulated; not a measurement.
{"formula": "LaCo2B2", "space_group": "I4/mmm", "property": "phonon spectrum", "method": {"name": "harmonic phonons by finite displacements in r²SCAN", "program": "The DFT code for the forces and phonopy 4.13 for the interpolation, with our own scripts for the force constants and sums", "known_error": "In our tests on crystals that r²SCAN makes metals without moments, the entropy at 298 K was typically 2% from the measured one and at worst 13% too low (13 crystals), the highest optical frequency at Γ, without any longitudinal shift, typically 4% and at worst 14% (14), and the zone's boundary wasn't tested."}, "notes": ["The force constants are from frozen waves at 13 distinct wavevectors, on a superlattice that is at least 14 Å across.", "The electrons are smeared by 0.15 eV, which weakens any anomaly that comes from the Fermi surface.", "The sums over the modes are given whether or not the crystal survives to each temperature, and leave out anharmonicity, thermal expansion and the electrons' part.", "The k-points can move a metal's low modes far: in our tests a denser mesh raised one by half in one metal, and made a large imaginary one real in another.", "An instability that the Fermi surface causes between the calculated wavevectors could be missed, as could a weak one to a uniform strain.", "The Debye temperature is that of a Debye spectrum with the same mean frequency, and can lie far from the usual one, which rests on the sound waves.", "The dispersion's lines are in the reciprocal axes of the conventional cell, and run from Γ up to the wave that doubles the primitive cell. A point with * is interpolated, which is least sure for the lowest branches, and can make a real mode imaginary.", "Wavevectors q are in the reciprocal axes of the conventional cell."], "caution": "The crystal's structure or ground state is in some doubt; see the notes after the results.", "values": {"has_imaginary_modes": false, "highest_frequency_cm-1": 641, "optical_frequencies_at_gamma_cm-1": [121, 121, 164, 225, 325, 325, 481, 529, 573, 573, 607, 607], "frequencies_at_zone_boundary_cm-1": {"q = (1/2, 0, 1/2)": [76, 108, 115, 171, 173, 238, 239, 298, 298, 457, 458, 588, 591, 614, 618], "q = (0, 0, 1)": [83, 83, 93, 93, 126, 146, 239, 325, 325, 494, 509, 585, 585, 598, 598], "q = (1/2, 1/2, 0)": [97, 122, 132, 210, 211, 247, 248, 268, 270, 451, 469, 579, 585, 638, 641]}, "dispersion_cm-1": {"(ζ, 0, 0)": {"ζ = 0": [0, 0, 0, 121, 121, 164, 225, 325, 325, 481, 529, 573, 573, 607, 607], "ζ = 1/4*": [70, 70, 99, 159, 160, 185, 229, 300, 326, 471, 473, 580, 600, 606, 607], "ζ = 1/2": [77, 110, 112, 165, 179, 239, 239, 297, 298, 457, 463, 588, 591, 613, 618], "ζ = 3/4*": [79, 88, 115, 148, 156, 189, 234, 299, 328, 443, 485, 584, 596, 608, 614], "ζ = 1": [83, 83, 93, 93, 126, 146, 239, 325, 325, 494, 509, 585, 585, 598, 598]}, "(ζ, ζ, 0)": {"ζ = 0": [0, 0, 0, 121, 121, 164, 225, 325, 325, 481, 529, 573, 573, 607, 607], "ζ = 1/8*": [49, 61, 78, 133, 161, 164, 224, 320, 320, 475, 492, 574, 599, 602, 608], "ζ = 1/4": [91, 101, 102, 160, 169, 224, 235, 303, 308, 457, 465, 576, 594, 616, 629], "ζ = 3/8*": [102, 118, 121, 184, 202, 235, 264, 271, 288, 454, 462, 579, 588, 630, 640], "ζ = 1/2": [97, 122, 132, 210, 211, 247, 248, 268, 270, 451, 469, 579, 585, 638, 641]}, "(0, 0, ζ)": {"ζ = 0": [0, 0, 0, 121, 121, 164, 225, 325, 325, 481, 529, 573, 573, 607, 607], "ζ = 1/4*": [25, 25, 42, 119, 119, 162, 228, 325, 325, 484, 526, 574, 574, 606, 606], "ζ = 1/2": [49, 49, 81, 113, 113, 158, 234, 325, 325, 490, 518, 578, 578, 603, 603], "ζ = 3/4*": [70, 70, 103, 103, 112, 151, 238, 325, 325, 494, 511, 582, 582, 600, 600], "ζ = 1": [83, 83, 93, 93, 126, 146, 239, 325, 325, 494, 509, 585, 585, 598, 598]}}, "density_of_states": {"bin_width_cm-1": 40, "percent_of_modes": [0, 4, 15, 6, 9, 7, 8, 8, 2, 0, 0, 11, 2, 0, 13, 13, 0]}, "mean_frequency_cm-1": 336, "mean_frequency_by_element_cm-1": {"La": 104, "Co": 262, "B": 525}, "debye_temperature_of_the_mean_frequency_K": 644, "widest_gap_cm-1": 110, "branch_groups": [{"branches": 9, "range_cm-1": [0, 329], "kinetic_energy_percent": {"Co": 59, "La": 33}}, {"branches": 2, "range_cm-1": [439, 529], "kinetic_energy_percent": {"B": 80, "Co": 20}}, {"branches": 4, "range_cm-1": [573, 641], "kinetic_energy_percent": {"B": 94}}], "zero_point_energy_meV_per_atom": 62.4, "vibrational_free_energy_meV_per_atom": {"50 K": 62, "100 K": 60, "200 K": 50, "298 K": 32, "600 K": -61, "1000 K": -239}, "vibrational_entropy_J_per_K_mol_atoms": {"50 K": 1.6, "100 K": 5.8, "200 K": 14.3, "298 K": 21.3, "600 K": 36.5, "1000 K": 48.7}, "isochoric_heat_capacity_J_per_K_mol_atoms": {"50 K": 3.6, "100 K": 8.9, "200 K": 15.8, "298 K": 19.5, "600 K": 23.3, "1000 K": 24.3}, "isochoric_specific_heat_at_298_K_J_per_g_K": 0.35, "mean_on_site_force_constant_N_per_m": {"La": 95, "Co": 278, "B": 186}, "rms_displacement_along_one_axis_at_298_K_Å": {"La": 0.077, "Co": 0.059, "B": 0.075}, "rms_displacement_along_one_axis_at_0_K_Å": {"La": 0.035, "Co": 0.036, "B": 0.058}, "rms_displacement_by_axis_at_298_K_Å": {"La": {"c": 0.074, "perpendicular to c": 0.078}, "Co": {"c": 0.07, "perpendicular to c": 0.053}, "B": {"c": 0.087, "perpendicular to c": 0.067}}}, "structure": {"cell": {"a": 3.58, "c": 10.291}, "sites": [["La", "2a", 0, 0, 0], ["Co", "4d", 0, 0.5, 0.25], ["B", "4e", 0, 0, 0.3307]], "relaxed_in": "r²SCAN", "starting_structure": "a calculated one from the Materials Project"}, "ground_state": {"method": "r²SCAN", "program": "dft", "energy_above_hull_meV_per_atom": 0, "magnetic_order": "none"}, "notes_on_the_results": {"notes": ["The zone's boundary is listed only where a wave doubles the cell. The softest mode there has 100% of its kinetic energy on La, and moves the atoms mostly perpendicular to c. La moves furthest.", "The remaining notes are on the crystal's structure and ground state.", "Learned potentials relaxed some other structures of this formula and put them higher, and DFT didn't calculate them, so one may still be lower."]}, "run_times": {"this_property": ["r²SCAN single point (5 atoms, 2,048 k-points): 12 s on 4 vCPUs (AMD EPYC).", "r²SCAN single point, 53 runs: from 17 s (5 atoms, 2,048 k-points) to 1.8 min (20 atoms, 512 k-points) on 16 vCPUs (AMD EPYC), summing to 59 min.", "phonopy, phonon spectrum and thermal properties from given force constants (5 atoms): 2 s on 4 vCPUs (AMD EPYC).", "phonopy, phonon density of states from given force constants (5 atoms): 2 s on 4 vCPUs (AMD EPYC).", "phonopy, phonon dispersion from given force constants (5 atoms): 2 s on 4 vCPUs (AMD EPYC).", "Together these used 16 vCPU-hours."]}}